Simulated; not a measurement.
{"formula": "ThOTe", "space_group": "P4/nmm", "property": "relaxed structure and ground state", "method": {"name": "revPBE", "program": "dft", "in_general": "The crystal is relaxed with density functional theory in a plane-wave PAW code, using revPBE, a GGA functional, with spin. DFT starts from a learned potential's guess (PET-MAD or PET-OMat) where that lies near the starting structure, and from the starting structure too where the guess goes far. A few collinear magnetic orders are tried wherever a moment survives, and the relaxation keeps the starting symmetry unless such an order lowers it. All this is at 0 K, for perfectly ordered crystals, without zero-point energy, spin–orbit coupling, a Hubbard U or long-range dispersion forces.", "caveats": ["Spin–orbit coupling, which is left out, may narrow this gap. In our tests on 257 tellurides, pooled over methods from PBE and r²SCAN to hybrids and G₀W₀, it took 0.2 eV off the gap in the median, and up to 0.6."]}, "notes": ["Thorium has no stable isotope, so this crystal is radioactive."], "values": {"volume_Å3_per_atom": 33.67, "density_g_per_cm3": 6.18, "formation_energy_eV_per_atom": -2.54, "band_gap_eV": 0.93, "least_direct_gap_eV": 0.93, "magnetic_order": "none"}, "structure": {"origin_choice": 2, "cell": {"a": 4.047, "c": 12.336}, "sites": [["Th", "2c", 0.25, 0.25, 0.1076], ["O", "2a", 0.75, 0.25, 0], ["Te", "2c", 0.25, 0.25, 0.7571]], "relaxed_in": "revPBE", "starting_structure": "a measured one from the Crystallography Open Database", "before_relaxation": {"space_group": "P4/nmm", "origin_choice": 2, "cell": {"a": 4.128, "c": 7.558}, "sites": [["Th", "2c", 0.25, 0.25, 0.1708], ["O", "2a", 0.75, 0.25, 0], ["Te", "2c", 0.25, 0.25, 0.6348]]}}, "measured": ["The calculation began from the structure of COD 1539644 (Beck and Dausch, Zeitschrift für anorganische und allgemeine Chemie 571, 162, 1989)."], "notes_on_the_results": {"notes": ["Relaxed ThOTe: space group P4/nmm, 6 atoms in the primitive cell, 33.67 Å³ per atom, 6.18 g/cm³", "Neighbours: Th has 4 O at 2.42 Å and 4 Te at 3.31 Å [ThO₄Te₄ square antiprism; 1 more Te at 4.32 Å]. O has 4 Th at 2.42 Å. Te has 4 Th at 3.31 Å. The shortest Th–Th distance is 3.90 Å.", "The strongest bonds, judged by their lengths, form layers, and the shortest contact between those is Te–Te at 6.96 Å.", "DFT ends in this structure both from the starting structure and from a learned potential's guess.", "Formation energy: −2.540 eV per atom, from fcc Th (space group Fm-3m), O₂ molecules and trigonal Te (space group P3_121).", "Magnetism: no moments survive from a start with parallel spins.", "Band gap (revPBE): 0.93 eV, direct, at Γ. Spin–orbit coupling, which is left out, may narrow this gap. In our tests on 257 tellurides, pooled over methods from PBE and r²SCAN to hybrids and G₀W₀, it took 0.2 eV off the gap in the median, and up to 0.6."]}, "run_times": {"this_calculation": ["revPBE single point, 4 runs (6 atoms): from 4 s (64 k-points, spin-polarised) to 11 s (256 k-points) on 4 vCPUs (AMD EPYC), summing to 28 s.", "revPBE relaxation, 6 runs (6 atoms): from 7 s (50 k-points, 2 steps) to 33 s (128 k-points, 18 steps) on 4 vCPUs (AMD EPYC), summing to 1.7 min.", "revPBE single point with band energies, 6 runs (6 atoms, 128 k-points): from 4 s (bands at 6 k-points) to 7 s (bands at 4 k-points) on 4 vCPUs (AMD EPYC), summing to 31 s.", "Together these used 11 vCPU-minutes."]}}